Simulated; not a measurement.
{"formula": "Ti6Al2O", "space_group": "Fm-3m", "property": "orbital make-up of the electronic states", "method": {"name": "r²SCAN, with Löwdin's projections of the states", "program": "our DFT code", "known_error": "In our tests on 61 crystals, our DFT code and VASP agreed within 0.05 eV on a centre and 1 point on a share nine times in ten, but another choice of orbitals often changes a share by 10 to 60% of itself, and typically moves a centre by 0.1 eV, or by 0.3 for an early metal's d and 0.7 for a metal's p."}, "notes": ["Our DFT code projects the states on free atoms' orbitals, made orthogonal by Löwdin's method, and our own script averages over energy, so counts and shares are approximate.", "A shell's centre is the mean energy of the middle 80% of its filled states, over all its element's atoms, and its marks are the means around their 10% and 90% points. Its count includes its share of the bonds, so a formally empty shell has one too.", "What a shell has below the lowest energy that is counted, as in the 2s bands of N, O and F, is left out, so its count can be short.", "Energies are from the Fermi level, and states are counted down to −12 eV. A shell may have gaps between its marks, so its centre is a mean and needn't be a level. Weight in a distant band can pull a mark far out, and the centre too.", "Densities of states are of both spins, and are converged to about 5%, except beside narrow peaks and in dips. Those at the Fermi level are averaged over about 0.1 eV, so beside a steep edge they take in its tail.", "The rest of the states lies in shells that aren't named, such as most elements' outer s, or in no orbital, as between the atoms. Most metals' empty p shells aren't projected on, so their neighbours' counts and shares take in part of that weight."], "caution": "The crystal's structure or ground state is in some doubt; see the notes after the results.", "structure": {"cell": {"a": 8.142}, "sites": [["Ti", "24e", 0.2594, 0, 0], ["Al", "8c", 0.25, 0.25, 0.25], ["O", "4a", 0, 0, 0]], "relaxed_in": "r²SCAN", "starting_structure": "a calculated one from the Alexandria database"}, "values": {"filled_shells": {"Ti 3d": {"electrons_per_atom": 2.9, "centre_eV": -1.31, "lower_mark_eV": -4.4, "upper_mark_eV": -0.3}, "Al 3p": {"electrons_per_atom": 2.6, "centre_eV": -2.41, "lower_mark_eV": -4.4, "upper_mark_eV": -1.3}, "O 2p": {"electrons_per_atom": 4.9, "centre_eV": -7.25, "lower_mark_eV": -7.7, "upper_mark_eV": -5.1}}, "states_at_the_fermi_level_per_eV_per_atom": 0.12, "mean_states_per_eV_per_atom_in_ranges_from_the_fermi_level": {"−1.5 to 0 eV": 0.78, "−0.3 to 0 eV": 0.77, "0 to 0.3 eV": 0.2, "0 to 1.5 eV": 0.86}, "shares_at_the_fermi_level_percent": {"Ti 3d": 93, "Al 3p": 1, "O 2p": 1, "the rest": 6}, "states_at_the_fermi_level_per_eV_per_atom_of_its_element": {"Ti 3d": 0.17, "Al 3p": 0.006, "O 2p": 0.006}}, "ground_state": {"method": "r²SCAN", "program": "our DFT code", "energy_above_hull_meV_per_atom": 17, "magnetic_order": "none"}, "notes_on_the_results": {"notes": ["Within 1.5 eV of the Fermi level the density of states, per eV and atom and averaged over about 0.1 eV, is highest (1.91) at −0.40 eV. It stays above half of that from −0.58 to −0.18 eV. Within 1.5 eV of the Fermi level it is lowest (0.095) at +0.05 eV.", "The remaining notes are on the crystal's structure and ground state.", "The crystal lies 17 meV per atom above another structure of this formula, one built by analogy with a form of Ti₆In₂O, in space group P-3m1.", "The ground state's bands, in r²SCAN, touch or overlap only slightly, and that functional can close a real gap."]}, "run_times": {"this_property": ["Our DFT code, r²SCAN single point with density of states (9 atoms, 8×8×8 k-mesh, 14×14×14 k-mesh for the density of states): 21 s on 4 vCPUs (AMD EPYC)."]}}